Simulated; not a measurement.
{"formula": "MgZnSn2As4", "space_group": "I-4", "property": "Pockels effect", "method": {"name": "r²SCAN perturbation theory for χ⁽²⁾, the Raman tensors and the Born charges, and r²SCAN+rVV10 finite displacements for the vibrations at Γ, in a clamped cell at 0 K and at low optical frequency", "program": "The DFT code, with our own scripts for combining those by Veithen, Gonze and Ghosez's formula", "known_error": "The error of these figures isn't known, since our tests against measurement counted no such run."}, "notes": ["The values leave out spin–orbit coupling."], "caution": "Some of these results are doubtful; see the notes after them.", "values": {"largest_r_pm_per_V": null, "largest_n3r_pm_per_V": null, "largest_n3r_over_the_permittivity_along_the_field_pm_per_V": null}, "structure": {"cell": {"a": 5.942, "c": 11.848}, "sites": [["Mg", "2a", 0, 0, 0], ["Zn", "2c", 0, 0.5, 0.25], ["Sn", "2b", 0, 0, 0.5], ["Sn", "2d", 0, 0.5, 0.75], ["As", "8g", 0.2376, 0.2593, 0.1288]], "relaxed_in": "r²SCAN+rVV10", "starting_structure": "a calculated one from the Open Quantum Materials Database"}, "ground_state": {"method": "r²SCAN+rVV10", "program": "dft", "energy_above_hull_meV_per_atom": 8, "magnetic_order": "none"}, "notes_on_the_results": {"notes": ["This run failed a check, so its figures are only in these notes, as calculated, and aren't given as values. In r²SCAN+rVV10 the least direct gap is only 0.63 eV, which is too small for us to rely on a response of third order.", "The electrons' response keeps r²SCAN's own gap, which is about 0.7 eV on its k-mesh, though a mesh can miss the band edges. The cell is clamped, as above its acoustic resonances, so the part that a piezoelectric strain adds is left out.", "r in pm/V, with its electrons' and its ions' parts in brackets, and x, y and z along a, b and c: r₆₃ = −3.81 (−4.95, +1.14), r₄₁ = −3.52 (−4.80, +1.28), r₅₁ = −0.31 (−0.29, −0.01), r₁₃ = −0.29 (−0.30, +0.01), and symmetry gives the rest.", "The largest coefficient for any polarisation of the light and direction of the field is 4.20 pm/V, for light polarised at θ = 57° from z and φ = 43° from x, and a field at θ = 50° from z and φ = 42° from x. The clamped permittivity along that field is 13.8.", "Of that coefficient, taken as positive, the electrons give +5.60 pm/V and the ions −1.40. The ions' largest parts come from the vibrations at 221 cm⁻¹ (−0.33 pm/V, with its kinetic energy 60% on As, 28% on Sn and 12% on Zn), 230 cm⁻¹ (−0.32 pm/V, with 62% on As, 24% on Sn and 13% on Zn) and 226 cm⁻¹ (−0.32 pm/V, with 61% on As and 35% on Sn).", "The electrons' refractive index n at low frequency is 3.379 for light polarised across c and 3.432 along it. A field E changes the refractive index n by −n³rE/2.", "The product n³r reaches 164 pm/V, for about the same light and field as r.", "The ratio of n³r to the clamped permittivity along the field reaches 11.9 pm/V, for about the same light and field as r.", "The remaining notes are on the crystal's structure and ground state.", "At its size, the gap in r²SCAN+rVV10 is typically 20 to 40% too narrow, by our tests, and can be under half the real one."]}, "run_times": {"this_property": ["r²SCAN DFPT Raman tensors and χ⁽²⁾ with their ground state (8 atoms, 4×4×4 k-mesh, 9×9×9 k-mesh for the density and further k-points of its own for the field's response): 14 min on 16 vCPUs (AMD EPYC).", "r²SCAN+rVV10 finite-difference Γ-point phonons with their ground state (8 atoms, 200 k-points): 2.2 min on 16 vCPUs (AMD EPYC).", "r²SCAN DFPT permittivity and Born charges with their ground state (8 atoms, 200 k-points, further k-points of its own for the field's response): 70 s on 16 vCPUs (AMD EPYC).", "Together these used 4.7 vCPU-hours."]}}